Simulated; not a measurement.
{"material": "amorphous Y₀.₇Ti₀.₃O₁.₆₅ on 4H-SiC", "family": "amorphous insulators on GaN and silicon carbide", "design": {"channel": "4H-SiC", "host": "Y", "guest": "Ti", "share": 0.3, "nitrogen": 0}, "what": "one cell of amorphous Y₀.₇Ti₀.₃O₁.₆₅", "formula": "Ti11Y26O61", "method": "Quenched from the melt with the learned potential PET-MAD, which also gave the vibrations, and relaxed with its cell in r²SCAN (our DFT code). The gap with vibrations is from one snapshot, so its difference from the gap at rest is noisy. A gap is at Γ. It passes over one filled level for every 20 anions, and up to as many empty ones that are spread over fewer than ten atoms. The optical permittivity is from r²SCAN in VASP.", "check_against_measurements": {"summary": "Barriers for holes were compared with 18 photoemission values from three groups, mostly of simple oxides on GaN. A change of insulator within one group's values was 0.63 eV off, against 1.03 eV for predicting no change, but among the metal oxides alone it was hardly better than predicting no change. Barriers for electrons failed the same check (1.6 eV off, no better than no change), and oxynitrides, the interface's own dipole and the other properties are unchecked.", "properties": {"barrier for holes": {"bar": "missed, with an error in a change of 0.63 eV, where 0.5 was allowed and predicting no change gives 1.03", "least_change_taken_as_resolved": "0.65 eV"}}, "failed": {"barrier for electrons": "an error in a change of 1.63 eV, against a bar of 0.50 and 1.60 for predicting no change"}}, "caveats": ["The hybrid's gaps of these glasses can miss those of real films by about 2 eV either way. Silica's is 9.9 eV against a measured 8.9 (Afanas'ev and Stesmans, 2000), and MgO's barriers on GaN are 2.3 eV for holes and 0.1 for electrons, against a measured 1.2 and 2.8 (Supardan and colleagues, 2019)."], "caution": "Some of these results are doubtful; see the notes after them.", "quench_ps": 14.7, "partly_crystallised": false, "density_g_cm3": 4.672, "optical_permittivity_zz": 4.096, "gap_ev": {"r2scan": 3.9, "hse06": 5.139, "dielectric_dependent_pbe0": 5.854, "dielectric_dependent_pbe0_with_vibrations": 5.649}, "cations": {"Ti": {"anions_around": 5.091, "median_bond_angstrom": 1.901}, "Y": {"anions_around": 6.577, "median_bond_angstrom": 2.296}}, "largest_force_left_ev_angstrom": 0.046, "structure_from_learned_potential": {"lattice_angstrom": [[11.075, 0.0, 0.0], [0.0, 11.075, 0.0], [0.0, 0.0, 11.075]], "sites_fractional": [["O", 0.881, 0.1579, 0.4779], ["O", 0.4343, 0.8428, 0.5017], ["O", 0.9463, 0.5445, 0.5228], ["O", 0.2823, 0.4477, 0.4522], ["Ti", 0.2514, 0.3345, 0.575], ["Y", 0.7934, 0.6931, 0.4512], ["O", 0.9298, 0.5802, 0.7973], ["Ti", 0.2653, 0.7602, 0.2466], ["Y", 0.3656, 0.4557, 0.2657], ["O", 0.5974, 0.1582, 0.06], ["O", 0.4304, 0.0633, 0.3601], ["Ti", 0.7572, 0.0294, 0.5472], ["O", 0.1954, 0.7622, 0.1007], ["O", 0.332, 0.2003, 0.5382], ["O", 0.438, 0.8299, 0.1942], ["Ti", 0.5421, 0.6897, 0.1935], ["Y", 0.7209, 0.6799, 0.8854], ["O", 0.9897, 0.9563, 0.0553], ["Y", 0.9681, 0.9478, 0.834], ["Y", 0.8656, 0.4784, 0.1351], ["O", 0.173, 0.4702, 0.2126], ["O", 0.161, 0.6897, 0.3683], ["Y", 0.5742, 0.3709, 0.0345], ["O", 0.9236, 0.659, 0.1071], ["Y", 0.5327, 0.9411, 0.0476], ["Y", 0.1807, 0.9684, 0.0897], ["Y", 0.7092, 0.1545, 0.2325], ["O", 0.9412, 0.7648, 0.5764], ["Ti", 0.9989, 0.1438, 0.6148], ["O", 0.8521, 0.1071, 0.8974], ["O", 0.0967, 0.3005, 0.5354], ["O", 0.1669, 0.5793, 0.6325], ["O", 0.6497, 0.3114, 0.8475], ["Ti", 0.0105, 0.6405, 0.6621], ["Y", 0.5637, 0.909, 0.3631], ["Y", 0.8408, 0.84, 0.1401], ["Y", 0.838, 0.3954, 0.828], ["O", 0.3537, 0.7506, 0.766], ["Y", 0.0503, 0.857, 0.4329], ["O", 0.549, 0.518, 0.1899], ["O", 0.9188, 0.2709, 0.6908], ["Y", 0.3665, 0.1699, 0.2023], ["Y", 0.964, 0.1625, 0.0417], ["Y", 0.3188, 0.6723, 0.5123], ["Y", 0.528, 0.8576, 0.684], ["O", 0.0869, 0.0607, 0.4617], ["O", 0.666, 0.0753, 0.4073], ["O", 0.6148, 0.7379, 0.0507], ["O", 0.7969, 0.5253, 0.3211], ["O", 0.9642, 0.3603, 0.0103], ["O", 0.1978, 0.8389, 0.5729], ["O", 0.6788, 0.9597, 0.1821], ["O", 0.716, 0.3498, 0.1806], ["O", 0.6946, 0.3171, 0.4209], ["O", 0.9751, 0.3415, 0.3326], ["Y", 0.1734, 0.3768, 0.0425], ["Ti", 0.2346, 0.8571, 0.7414], ["O", 0.8924, 0.8152, 0.3297], ["O", 0.1512, 0.1766, 0.9861], ["Y", 0.2913, 0.0058, 0.4947], ["O", 0.595, 0.9235, 0.8601], ["O", 0.6405, 0.0885, 0.6439], ["O", 0.3452, 0.9818, 0.6977], ["O", 0.5305, 0.3558, 0.6225], ["Y", 0.0943, 0.4933, 0.3929], ["O", 0.6301, 0.6807, 0.7051], ["O", 0.2949, 0.3434, 0.7405], ["O", 0.361, 0.0413, 0.0567], ["O", 0.4642, 0.459, 0.8785], ["O", 0.743, 0.463, 0.6621], ["O", 0.217, 0.91, 0.2971], ["O", 0.1097, 0.085, 0.7188], ["O", 0.1897, 0.9373, 0.8884], ["O", 0.3664, 0.3407, 0.0969], ["O", 0.8907, 0.0113, 0.6545], ["O", 0.6496, 0.7356, 0.3], ["Ti", 0.0204, 0.1805, 0.3402], ["Y", 0.6614, 0.114, 0.8509], ["O", 0.4281, 0.5645, 0.6311], ["O", 0.7402, 0.5019, 0.9758], ["O", 0.1571, 0.1694, 0.2405], ["O", 0.3866, 0.648, 0.3059], ["Y", 0.0491, 0.6839, 0.9605], ["O", 0.6949, 0.8735, 0.5286], ["Y", 0.3056, 0.5521, 0.7913], ["Ti", 0.6574, 0.4403, 0.3208], ["Y", 0.5308, 0.2105, 0.4822], ["Ti", 0.4855, 0.329, 0.777], ["O", 0.4911, 0.3054, 0.3102], ["O", 0.4604, 0.1771, 0.828], ["O", 0.9064, 0.1262, 0.2302], ["O", 0.0821, 0.7683, 0.7768], ["Ti", 0.5935, 0.5321, 0.6188], ["O", 0.6141, 0.5541, 0.4599], ["O", 0.8612, 0.8055, 0.9183], ["Y", 0.858, 0.3635, 0.5211], ["Y", 0.2717, 0.1204, 0.8371], ["O", 0.1732, 0.5359, 0.933]]}, "structure_after_r2scan": {"lattice_angstrom": [[10.844, 0.008, 0.118], [0.008, 11.516, -0.199], [0.118, -0.199, 10.86]], "sites_fractional": [["O", 0.8825, 0.1482, 0.4817], ["O", 0.4313, 0.8477, 0.4866], ["O", 0.9816, 0.4955, 0.5689], ["O", 0.2496, 0.435, 0.4529], ["Ti", 0.2469, 0.3295, 0.5827], ["Y", 0.7741, 0.7125, 0.4415], ["O", 0.9266, 0.5891, 0.8158], ["Ti", 0.2601, 0.7564, 0.2535], ["Y", 0.3603, 0.4498, 0.277], ["O", 0.5773, 0.1878, 0.0695], ["O", 0.4299, 0.0683, 0.3456], ["Ti", 0.7568, 0.0341, 0.5388], ["O", 0.1924, 0.7642, 0.1075], ["O", 0.3358, 0.2006, 0.5447], ["O", 0.4295, 0.821, 0.2002], ["Ti", 0.5317, 0.6794, 0.1922], ["Y", 0.7244, 0.6622, 0.8782], ["O", 0.9979, 0.9517, 0.0443], ["Y", 0.935, 0.9404, 0.8348], ["Y", 0.8841, 0.4906, 0.1202], ["O", 0.156, 0.4656, 0.2009], ["O", 0.1528, 0.6874, 0.374], ["Y", 0.5789, 0.385, 0.0381], ["O", 0.9178, 0.6725, 0.0977], ["Y", 0.5209, 0.9052, 0.032], ["Y", 0.1853, 0.9641, 0.1116], ["Y", 0.7074, 0.1636, 0.2201], ["O", 0.9371, 0.7238, 0.5565], ["Ti", 0.0025, 0.1302, 0.6327], ["O", 0.8354, 0.0998, 0.9201], ["O", 0.0974, 0.2678, 0.5904], ["O", 0.1765, 0.6078, 0.652], ["O", 0.6522, 0.3137, 0.8504], ["Ti", 0.0096, 0.627, 0.6681], ["Y", 0.5612, 0.9187, 0.3455], ["Y", 0.8393, 0.8534, 0.1365], ["Y", 0.8409, 0.3938, 0.8293], ["O", 0.3589, 0.7556, 0.7429], ["Y", 0.0399, 0.8584, 0.4489], ["O", 0.5607, 0.5156, 0.2069], ["O", 0.8936, 0.243, 0.7056], ["Y", 0.387, 0.1778, 0.1776], ["Y", 0.9804, 0.1651, 0.0335], ["Y", 0.3135, 0.6858, 0.5175], ["Y", 0.5276, 0.8614, 0.672], ["O", 0.0886, 0.0565, 0.4746], ["O", 0.6693, 0.079, 0.3955], ["O", 0.5734, 0.7104, 0.0307], ["O", 0.8394, 0.5236, 0.3253], ["O", 0.9731, 0.3577, 0.9963], ["O", 0.1929, 0.8459, 0.5729], ["O", 0.6643, 0.9655, 0.1588], ["O", 0.7373, 0.3572, 0.1758], ["O", 0.7054, 0.3203, 0.4143], ["O", 0.0023, 0.3181, 0.364], ["Y", 0.186, 0.3889, 0.0179], ["Ti", 0.23, 0.8577, 0.7434], ["O", 0.8834, 0.8372, 0.332], ["O", 0.1743, 0.1929, 0.9922], ["Y", 0.2917, 0.0076, 0.4882], ["O", 0.5734, 0.9438, 0.8475], ["O", 0.6446, 0.1002, 0.6406], ["O", 0.3408, 0.9801, 0.6923], ["O", 0.5361, 0.3625, 0.6175], ["Y", 0.0706, 0.5042, 0.3814], ["O", 0.6346, 0.6837, 0.6934], ["O", 0.3011, 0.3726, 0.7408], ["O", 0.3675, 0.0307, 0.0494], ["O", 0.481, 0.4743, 0.8728], ["O", 0.7455, 0.4662, 0.6698], ["O", 0.2089, 0.9002, 0.3116], ["O", 0.0885, 0.0699, 0.7579], ["O", 0.2177, 0.9183, 0.903], ["O", 0.3709, 0.3559, 0.0963], ["O", 0.8924, 0.9873, 0.6378], ["O", 0.6537, 0.7441, 0.2762], ["Ti", 0.0222, 0.1634, 0.3436], ["Y", 0.647, 0.1244, 0.8593], ["O", 0.4328, 0.5661, 0.61], ["O", 0.7446, 0.5007, 0.9794], ["O", 0.158, 0.1349, 0.2391], ["O", 0.3808, 0.6396, 0.3026], ["Y", 0.0599, 0.701, 0.9601], ["O", 0.6844, 0.8817, 0.5187], ["Y", 0.3237, 0.5669, 0.7893], ["Ti", 0.6862, 0.4441, 0.3204], ["Y", 0.5317, 0.2136, 0.4771], ["Ti", 0.4872, 0.3395, 0.7741], ["O", 0.4881, 0.3048, 0.3109], ["O", 0.4514, 0.1956, 0.8258], ["O", 0.9055, 0.1322, 0.2202], ["O", 0.0629, 0.7869, 0.7796], ["Ti", 0.6004, 0.5354, 0.6136], ["O", 0.636, 0.5594, 0.4524], ["O", 0.8161, 0.8182, 0.9273], ["Y", 0.8673, 0.3414, 0.534], ["Y", 0.2848, 0.0963, 0.8551], ["O", 0.1826, 0.556, 0.9315]]}, "notes_on_the_results": {"known_limit": "Against 12 measured cases on GaN and SiC, ten of this method's conduction edges were within about 0.8 eV, as often high as low. MgO's was about 3 eV too low, and that of an oxide of Al and Ti 1.5 eV too high. So a change in the barrier for electrons between insulators was no better than predicting none. "}, "run_times": ["r²SCAN and HSE06 on the channel's crystal in our DFT code (8 atoms): 8 s on 16 vCPUs (Intel Xeon).", "melt, quench and vibrations of the glass with PET-MAD, 6 runs (98 atoms): 1,587 to 1,662 s each on 4 vCPUs (AMD EPYC).", "r²SCAN relaxation of the glass in our DFT code, 6 runs (98 atoms): 84 to 285 s each on 16 vCPUs (AMD EPYC).", "levels of the glass in our DFT code, once with HSE06 and twice with dielectric-dependent PBE0, 6 runs (98 atoms): 215 to 351 s each on 16 vCPUs (AMD EPYC).", "melt and quench of the insulator on the channel with PET-MAD, 10 runs (278 atoms): 615 to 1,446 s each on 16 vCPUs (AMD EPYC, Intel Xeon).", "r²SCAN relaxation of the stack in our DFT code, 10 runs (374 atoms): 202 to 395 s each on 16 vCPUs (AMD EPYC)."]}